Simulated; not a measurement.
{"formula": "Li2PtH6", "space_group": "Fm-3m", "property": "point defect", "of": {"defect": "Cd on Li's site"}, "method": {"name": "r²SCAN supercell at one k-point, searched from several starting structures in PBEsol, corrected for its size, and set against HSE06's band edges", "program": "VASP 6.6.1, with our DFT code for the band edges and the permittivity, and pydefect 0.10.1 for the correction"}, "notes": ["Charges from +1 to −1 were calculated, in a supercell of 72 atoms whose images lie 9.5 Å apart. There, at one mean-value k-point, away from Γ, VASP relaxed eleven defect structures with PBEsol, and then, with r²SCAN, the best at each charge that the defect held. A relaxation stops, often at its first step in the second functional, once it is predicted to gain under 4 meV more in the first or 8 meV in the second, and that gain is counted. One that runs out of steps may have up to 50 meV left. The size correction (after Kumagai and Oba) uses a static permittivity of 12.3.", "Only the nearest neighbours are listed, so longer bonds may be left out. In such a compound of Pt, HSE06's gap may be too wide as well as too narrow, and the levels' depths err with it. The edges' error also passes into the formation energies of charged states, and of those with a shallow or localised carrier.", "The remaining notes are on the crystal's structure and ground state.", "The gap in r²SCAN is typically 20 to 30% too narrow, by our tests."], "caution": "Some of these results are doubtful; see the notes after them.", "structure": {"cell": {"a": 6.692}, "sites": [["Li", "8c", 0.25, 0.25, 0.25], ["Pt", "4a", 0, 0, 0], ["H", "24e", 0.2436, 0, 0]], "relaxed_in": "r²SCAN", "starting_structure": "a calculated one from the Materials Project"}, "values": {"host_band_gap_eV": 3.9, "stable_charges": [1, 0], "transition_levels": [{"charges": "+1/0", "above_valence_band_eV": 3.86, "below_conduction_band_eV": 0.03, "kind": "shallow donor"}], "formation_energy_with_fermi_level_at_valence_band_top_eV": {"+1": -1.55, "0": 2.31}, "formation_energy_with_fermi_level_in_mid_gap_eV": 0.4, "growth_for_these_energies": {"chemical_potentials_from_elements_at_0_K_eV": {"Cd": -0.1, "Li": -0.85}, "in_equilibrium_with": ["solid Li₂PtH₄ from our own calculations", "solid PtCd₂ (structure by analogy)"]}}, "ground_state": {"method": "r²SCAN", "program": "our DFT code", "energy_above_hull_meV_per_atom": 0, "magnetic_order": "none"}, "notes_on_the_results": {"notes": ["Aligned by the mean electrostatic potential, HSE06's valence-band top lies 0.37 eV below r²SCAN's, and its conduction-band bottom 0.23 eV above r²SCAN's, whose gap is 3.30 eV with the supercell's settings. These values leave out spin–orbit coupling, which narrows the ground state's gap by 0.06 eV. Unless it is said below, a deep level stays put while those edges move, so its depth changes by that edge's shift.", "The level (+1/0) is shallow: no deeper state of its electron was found by a search that began in PBEsol, and a hydrogen-like model with a calculated band mass of 0.38 free-electron masses binds it by roughly 0.034 eV.", "At a charge of +1, it has 12 H at 2.42 to 2.48 Å and 4 Pt at 2.89 Å, where Li had 12 H at 2.37 Å and 4 Pt at 2.90 Å.", "By these energies the crystal can't form from H₂ at 1000 K and 1 bar (−0.71 eV for H), so the growth that needs the least of that gas is taken, whether or not it is the best.", "This method can miss carriers that trap themselves on low-spin Co in its oxides, so it may miss one on Pt here, and a shallow level may in truth be deep. At a charge of −1 the extra electrons spread widely from each of the search's usual starting structures that settled in PBEsol, whose conduction band lies too low. So four distorted starting structures were relaxed again at a k-point where that band lies 0.79 eV higher. None gave a settled structure with those electrons localised in the gap. A DX centre isn't ruled out.", "With the Fermi level at the valence-band top, the formation energy is 7.21 eV at a charge of −1. By these runs that charge is never stable, and in a larger cell the defect may not keep it.", "With the Fermi level less than 1.55 eV above the valence-band top its energy is below zero, so it would form until it had pushed the Fermi level back."], "on_the_method": {"known_error": "Twenty donors' levels were 0.15 eV from measured ones on average, but the seven deeper than 0.1 eV were 0.4 off and the worst 1.4; formation energies were 0.5 eV off for Schottky and Frenkel pairs, nearly all in halides, and a like calculation of neutral oxygen vacancies was 0.8 eV off."}}, "run_times": {"this_property": ["Our DFT code, HSE06 single point with band energies (9 atoms, 4×4×4 k-mesh, bands at 2 k-points): 4 s on 16 vCPUs (Intel Xeon).", "Our DFT code, r²SCAN single point with band energies (9 atoms, 6×6×6 k-mesh, bands at 4 k-points): 3 s on 4 vCPUs (AMD EPYC).", "Our DFT code, r²SCAN DFPT Γ-point phonons, permittivity and Born charges with their ground state (9 atoms, 5×5×5 k-mesh, 6×6×6 k-mesh for the field's response in a reduced basis, 10×10×10 k-mesh for the sum of the electric susceptibility): 71 s on 4 vCPUs (Intel Xeon).", "pydefect, finite-size charge corrections, 10 runs: 2 to 3 s each on 4 vCPUs (AMD EPYC), summing to 23 s.", "Its runs, timed or not, include those on the perfect crystal, and any on an element, but not those behind its hull of competing phases."]}}